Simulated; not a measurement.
{"formula": "Ba2CaSeO6", "space_group": "Fm-3m", "property": "Seebeck coefficient against doping and temperature", "of": {"carriers": "holes"}, "method": {"name": "Boltzmann equation at a constant relaxation time, on HSE06's bands with spin–orbit coupling, as our own script fitted them to its levels and r²SCAN's", "program": "The DFT code and BoltzTraP2 26.3.1", "known_error": "In our only tests with gaps over 1 eV in r²SCAN, on three oxides and TiCoSb, whose gaps reach 2.2 eV, it fell short of all 14 measured coefficients, typically by a third."}, "notes": ["BoltzTraP2 interpolated the bands from 62 k-points that symmetry leaves distinct, and misses further points near the edges by about 1 meV.", "Each mass is that of one parabolic band with as many holes and the same conductivity or Seebeck coefficient.", "While one sign of carrier conducts, the coefficient depends on how the relaxation time changes with energy, and not on its length. The second set of values has scattering in proportion to the density of states, which in doped crystals missed measurements by more, nearly always falling short, and sometimes had the wrong sign.", "Doping only moves the Fermi level in the static crystal's bands, which is crude at 10²¹ per cm³. Phonon drag and polarons are left out, and whether the crystal can be so doped or so heated isn't calculated.", "The remaining notes are on the crystal's structure and ground state.", "The gap in r²SCAN is typically 20 to 30% too narrow, by our tests."], "caution": "Some of these results are doubtful; see the notes after them.", "structure": {"cell": {"a": 8.203}, "sites": [["Ba", "8c", 0.25, 0.25, 0.25], ["Ca", "4a", 0, 0, 0], ["Se", "4b", 0.5, 0.5, 0.5], ["O", "24e", 0.2785, 0, 0]], "relaxed_in": "r²SCAN", "starting_structure": "a calculated one from the Materials Project"}, "values": {"net_doping_per_cm3": [1e+18, 1e+19, 1e+20, 1e+21], "seebeck_coefficient_microvolt_per_K": {"300 K": [758, 560, 364, 177], "600 K": [828, 630, 432, 234], "900 K": [861, 663, 464, 266]}, "seebeck_coefficient_with_scattering_by_density_of_states_microvolt_per_K": {"300 K": [689, 491, 299, 142], "600 K": [794, 596, 399, 208], "900 K": [839, 640, 442, 247]}, "conductivity_over_relaxation_time_1e18_per_ohm_m_s": {"300 K": [0.011, 0.11, 1.1, 11], "600 K": [0.01, 0.1, 1.0, 9.9], "900 K": [0.0089, 0.089, 0.88, 8.6]}, "fermi_level_below_the_valence_band_top_eV": {"300 K": [-0.16, -0.1, -0.04, 0.04], "600 K": [-0.37, -0.26, -0.14, -0.01], "900 K": [-0.61, -0.43, -0.25, -0.07]}, "conductivity_mass_in_electron_masses": {"300 K": [2.5, 2.5, 2.5, 2.6], "600 K": [2.8, 2.8, 2.8, 2.9], "900 K": [3.2, 3.2, 3.2, 3.3]}, "seebeck_mass_in_electron_masses": {"300 K": [7.8, 7.8, 7.8, 7.8], "600 K": [6.7, 6.7, 6.7, 6.4], "900 K": [5.7, 5.7, 5.7, 5.6]}, "highest_power_factor_over_relaxation_time_1e10_W_per_m_K2_s": {"300 K": 34, "600 K": 54, "900 K": 61}, "doping_at_that_power_factor_per_cm3": {"300 K": 1e+21, "600 K": 1e+21, "900 K": 1e+21}, "seebeck_coefficient_at_that_power_factor_microvolt_per_K": {"300 K": 177, "600 K": 234, "900 K": 266}, "gap_of_these_bands_eV": 4.26}, "ground_state": {"method": "r²SCAN", "program": "dft", "energy_above_hull_meV_per_atom": 0, "magnetic_order": "none"}, "notes_on_the_results": {"notes": ["The bands are r²SCAN's, corrected by a fit to HSE06's own levels at 52 k-points. Near the edges the fit misses a point that is left out of it by about 1 meV, on average.", "The bands have a gap of 4.26 eV, against a gap of 3.07 eV in r²SCAN with spin–orbit coupling.", "Within 0.3 eV of their top, the valence bands have maxima at Γ (one valley, shared by 2 bands) and at Γ (one valley, 0.02 eV lower).", "The highest power factor is sought among the dopings of 10¹⁷ to 10²¹ per cm³ that give the coefficient the carriers' own sign, and leave the Fermi level within 0.5 eV of the gap. At 300, 600 and 900 K it is still rising at one of those limits."]}, "run_times": {"this_property": ["r²SCAN+SOC single point with band energies, 5 runs (10 atoms, 4×4×4 k-mesh): from 10 s (bands at 4 k-points) to 18 s (bands at 20 k-points) on 4 vCPUs (AMD EPYC), summing to 61 s.", "r²SCAN+SOC single point with band energies (10 atoms, 4×4×4 k-mesh, bands at 59 k-points): 10 s on 16 vCPUs (AMD EPYC).", "Gaussian-process model of a hybrid's correction to the bands, 3 runs: 1 to 2 s each on 4 vCPUs (AMD EPYC), summing to 5 s.", "HSE06+SOC single point with band energies, 2 runs (10 atoms, 3×3×3 k-mesh, light settings): 38 s (bands at 20 k-points) and 45 s (bands at 28 k-points) on 16 vCPUs (AMD EPYC).", "BoltzTraP2, band interpolation and Boltzmann transport (10 atoms, 7 bands, 62 irreducible k-points): 6 s on 4 vCPUs (AMD EPYC).", "BoltzTraP2, band interpolation and search for valleys (10 atoms, 7 bands, 62 irreducible k-points): 4 s on 4 vCPUs (AMD EPYC).", "Together these used 30 vCPU-minutes."]}}